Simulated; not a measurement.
{"formula": "C24H24CuN6O14S2", "space_group": "P-1", "property": "Bader charges", "method": {"name": "r²SCAN+rVV10, with Bader's analysis of the density", "program": "our DFT code", "known_error": "In our tests on over 100 crystals, our DFT code's and VASP's mean charges of an element differed by 0.01 e in the median, and by about 0.3 e at most, in perchlorates, where our DFT code's match a calculation with all the electrons."}, "notes": ["Sites are numbered by element in the order of the structure's list, and are given only where an element's atoms differ by 0.05 e or more.", "A Bader charge is not an oxidation state: in a salt it's usually smaller, and in an alloy it also counts how the atoms share the space.", "Our own script averages the atoms' charges, and gives any maximum of the density on a bond between two like atoms of a non-metal or metalloid to those atoms.", "The remaining notes are on the crystal's structure and ground state.", "r²SCAN binds monovalent Cu in oxides too weakly against divalent Cu and the metal, by about 0.1 eV for each Cu atom in our test against measurement. So it makes Cu₂O unstable against CuO and Cu, though the real one is stable.", "Without a U, the gap in r²SCAN+rVV10 of a compound with moments on an open d shell can be several times too narrow.", "r²SCAN+rVV10 can choose the wrong magnetic order, or give one to a crystal that really has none."], "caution": "The crystal's structure or ground state is in some doubt; see the notes after the results.", "structure": {"cell": {"a": 8.225, "b": 8.733, "c": 11.489, "alpha": 112.67, "beta": 89.15, "gamma": 110.64}, "sites": [["N", "2i", 0.1951, 0.7782, 0.9102], ["N", "2i", 0.1964, 0.9429, 0.9312], ["N", "2i", 0.3579, 0.2072, 0.9053], ["H", "2i", 0.0091, 0.8014, 0.2963], ["H", "2i", 0.0352, 0.3624, 0.0437], ["H", "2i", 0.0759, 0.6018, 0.5985], ["H", "2i", 0.2187, 0.4916, 0.1203], ["H", "2i", 0.268, 0.4991, 0.8649], ["H", "2i", 0.2718, 0.2673, 0.9466], ["H", "2i", 0.2855, 0.4247, 0.3273], ["H", "2i", 0.3191, 0.5013, 0.7142], ["H", "2i", 0.3552, 0.011, 0.6434], ["H", "2i", 0.41, 0.327, 0.4285], ["H", "2i", 0.4487, 0.2629, 0.8577], ["H", "2i", 0.4896, 0.6023, 0.8444], ["Cu", "1a", 0, 0, 0], ["C", "2i", 0.0839, 0.7203, 0.4869], ["C", "2i", 0.1154, 0.9105, 0.3673], ["C", "2i", 0.1438, 0.0898, 0.2368], ["C", "2i", 0.1705, 0.8913, 0.4734], ["C", "2i", 0.1985, 0.0696, 0.3524], ["C", "2i", 0.3109, 0.0285, 0.563], ["C", "2i", 0.3255, 0.7475, 0.8556], ["C", "2i", 0.3298, 0.0419, 0.8928], ["C", "2i", 0.3408, 0.2052, 0.4411], ["C", "2i", 0.3531, 0.5772, 0.8174], ["C", "2i", 0.3985, 0.1848, 0.5456], ["C", "2i", 0.4476, 0.6706, 0.3614], ["O", "2i", 0.0156, 0.4149, 0.6019], ["O", "2i", 0.0419, 0.948, 0.1479], ["O", "2i", 0.1246, 0.7265, 0.5988], ["O", "2i", 0.1585, 0.4121, 0.0346], ["O", "2i", 0.2021, 0.2388, 0.2287], ["O", "2i", 0.3623, 0.5448, 0.4], ["O", "2i", 0.4066, 0.6698, 0.2587], ["S", "2i", 0.4682, 0.9294, 0.8279]], "relaxed_in": "r²SCAN+rVV10", "starting_structure": "a measured one from the Crystallography Open Database"}, "values": {"mean_charges_e": {"N": -0.98, "H": 0.35, "Cu": 1.18, "C": 0.55, "O": -1.24, "S": 0.26}, "charges_of_unlike_sites_e": {"N1": -0.77, "N2": -0.82, "N3": -1.34, "H1": 0.13, "H2": 0.62, "H3": 0.66, "H4": 0.61, "H5": 0.1, "H6": 0.53, "H7": 0.67, "H8": 0.05, "H9": 0.11, "H10": 0.12, "H11": 0.5, "H12": 0.06, "C1": 1.67, "C2": -0.01, "C3": 1.72, "C4": 0.0, "C5": -0.01, "C6": -0.02, "C7": 0.53, "C8": 1.07, "C9": -0.03, "C10": -0.01, "C11": -0.01, "C12": 1.68, "O1": -1.24, "O2": -1.2, "O3": -1.23, "O4": -1.23, "O5": -1.27, "O6": -1.25, "O7": -1.25}, "mean_basin_volumes_Å3": {"N": 14.3, "H": 4.0, "Cu": 10.8, "C": 8.6, "O": 17.2, "S": 23.6}}, "ground_state": {"method": "r²SCAN+rVV10", "program": "our DFT code", "energy_above_hull_meV_per_atom": 199, "magnetic_order": "ferromagnetic", "kind_of_order_is_decided_in_this_method": false}, "notes_on_the_results": {"notes": ["The basins leave out 3% of the cell, where the density is under 0.001 electrons per bohr³.", "The remaining notes are on the crystal's structure and ground state.", "Its volume ends 5% smaller than in the measured structure from which it began. The calculation leaves out thermal and zero-point expansion.", "The magnetic order is undecided, since the lowest states are too close to rank with confidence. The spins lie 8.2 Å or more apart and hardly couple, so they would be paramagnetic at all but the lowest temperatures."]}, "run_times": {"this_property": ["Our DFT code, r²SCAN+rVV10 single point with Bader charges (71 atoms, 72 k-points, spin-polarised): 4.1 min on 16 vCPUs (Intel Xeon)."]}}